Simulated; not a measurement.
{"formula": "ZrTeS4", "space_group": "Pmn2_1", "property": "band gap", "method": {"name": "HSE06, without phonons or spin–orbit coupling, but for the values that name the coupling", "program": "dft", "known_error": "In our tests on 150 semiconductors to which it gave 1 to 4 eV, HSE06 missed the measured gap by 0.3 eV on average, and was up to about 1 eV too narrow in ionic ones."}, "notes": ["The change that spin–orbit coupling makes to the gap is from HSE06 made self-consistent with it.", "In our tests on 16 gaps under 4 eV, HSE06 with the coupling was 0.2 eV narrower than measured on average, and it can be 1 eV narrower in an ionic crystal.", "Coordinates of k are in the reciprocal axes of the conventional cell."], "caution": "The crystal's structure or ground state is in some doubt; see the notes after the results.", "structure": {"cell": {"a": 3.726, "b": 6.572, "c": 11.794}, "sites": [["Zr", "2a", 0, 0.0858, 0], ["Te", "2a", 0, 0.4154, 0.5008], ["S", "2a", 0, 0.0768, 0.3793], ["S", "2a", 0, 0.4085, 0.8753], ["S", "2a", 0, 0.7638, 0.1257], ["S", "2a", 0, 0.75, 0.6214]], "relaxed_in": "r²SCAN+rVV10", "starting_structure": "a calculated one from the Open Quantum Materials Database"}, "values": {"band_gap_eV": 1.65, "gap_type": "direct", "valence_top_at": "zone-boundary point k = (0, 0.5, 0)", "conduction_bottom_at": "zone-boundary point k = (0, 0.5, 0)", "least_direct_gap_eV": 1.65, "band_gap_with_spin_orbit_eV": 1.54, "least_direct_gap_with_spin_orbit_eV": 1.54}, "ground_state": {"method": "r²SCAN+rVV10", "program": "dft", "energy_above_hull_meV_per_atom": 106, "band_gap_eV": 1.33, "band_gap_with_spin_orbit_eV": 1.23, "magnetic_order": "none"}, "notes_on_the_results": {"notes": ["The remaining notes are on the crystal's structure and ground state.", "The crystal's relaxation moved far from the starting structure."]}, "run_times": {"this_property": ["HSE06 single point with band energies, 2 runs (12 atoms): 11 s (18 k-points, bands at 1 k-point) and 26 s (56 k-points, bands at 7 k-points) on 16 vCPUs (AMD EPYC).", "HSE06+SOC single point with band energies (12 atoms, 18 k-points, bands at 1 k-point): 61 s on 16 vCPUs (AMD EPYC).", "Together these used 26 vCPU-minutes."]}}